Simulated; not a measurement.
{"formula": "Cr3Co3B8", "space_group": "Pmm2", "property": "magnetic ground state among collinear orders", "method": {"name": "r²SCAN", "program": "dft", "known_error": "On metals of V to Ni other than oxides and halides in our tests, it told rightly whether a magnet has a net moment or is an antiferromagnet in 82 of 96, made strong magnets' net moments 14% too large on average, and gave moments to 13 of 22 that have no magnetic order. Its competing phases and elements may have used any of our builds. Put on one zero, their energies agreed within 0.13 meV per atom in nine of ten, but about one magnetic run in fifty ended in another state."}, "notes": ["The moments are spins alone, and a site's is that within a sphere whose radius is about 0.4 of its atom's shortest bond.", "A label such as Cr1 counts that element's sites, in the structure's order.", "Moments that are too large can reverse the polarisation's sign, as they do in iron.", "r²SCAN puts the magnetic metals Cr, Fe and Co too low in energy beside many of their compounds, so one that has been made can seem unstable, most of all where that element is among its competing phases.", "In our tests r²SCAN made most magnetic metals' net moments too large, a few by over half. A weak moment can be several times too large, and even a large one may not be real."], "caution": "Some of these results are doubtful; see the notes after them.", "values": {"magnetic_order": "ferrimagnetic", "kind_of_order_is_decided_in_this_method": false, "net_moment_μB_per_formula_unit": 0.36, "magnetisation_T": 0.039, "site_moments_μB": {"Cr1": 0.26, "Cr2": 0.08, "Cr3": [0.95, -0.95], "Co2": [0.19, -0.19], "Co3": [0.22, -0.11]}, "spin_polarisation_at_fermi_level_percent": -12, "list_of_orders": [{"order": "spins opposed in half of the Cr1–Cr2 pairs at 2.77 Å and all of the Cr2–Cr2 pairs at 2.94 Å (0.2 to 0.6 μB on only 2/3 of the Cr)", "energy_meV_per_magnetic_atom": -3.0}, {"order": "spins opposed in all of the Cr2–Cr2 pairs at 2.94 Å (1.5 μB on only 1/3 of the Cr)", "energy_meV_per_magnetic_atom": -2.0}, {"order": "spins opposed in all of the Cr1–Cr2 pairs at 2.77 Å, all of the Cr3–Cr3 pairs at 2.92 Å, none of the Cr2–Cr2 pairs at 2.94 Å and none of the Cr3–Cr3 pairs at 2.94 Å (0.2 to 1.1 μB on Cr)", "energy_meV_per_magnetic_atom": -1.2}, {"order": "parallel spins (0.2 μB on only 1/3 of the Cr)", "energy_meV_per_magnetic_atom": 0}]}, "structure": {"cell": {"a": 2.917, "b": 2.952, "c": 12.413}, "sites": [["Cr", "1a", 0, 0, 0], ["Cr", "1b", 0, 0.5, 0.1894], ["Cr", "1c", 0.5, 0, 0.6818], ["Co", "1a", 0, 0, 0.3712], ["Co", "1d", 0.5, 0.5, 0.5001], ["Co", "1d", 0.5, 0.5, 0.8631], ["B", "1a", 0, 0, 0.5351], ["B", "1a", 0, 0, 0.8284], ["B", "1b", 0, 0.5, 0.6124], ["B", "1b", 0, 0.5, 0.7514], ["B", "1c", 0.5, 0, 0.1198], ["B", "1c", 0.5, 0, 0.2588], ["B", "1d", 0.5, 0.5, 0.0394], ["B", "1d", 0.5, 0.5, 0.3357]], "relaxed_in": "r²SCAN", "starting_structure": "a calculated one, made by putting other elements into a structure from the Materials Project or the Crystallography Open Database and relaxing it with the learned potential PET-OMat"}, "ground_state": {"method": "r²SCAN", "program": "dft", "energy_above_hull_meV_per_atom": 25}, "notes_on_the_results": {"notes": ["By their coarse meshes of k-points, the list's energies can be several meV off.", "The polarisation is averaged over about 0.1 eV, and is negative since it favours the minority spin.", "The magnetic order is undecided, since the lowest states are too close to rank with confidence. One of them has opposed spins and no net moment, and the values are for another. Spins are opposed in all of the Cr3–Cr3 pairs at 2.92 Å and in none at 2.95 Å. DFT often gives a metal weak moments that the real one lacks, so this one's may not be real.", "This is the lowest state found from 21 collinear starts. The list's distances and energies, per magnetic atom, are from rougher runs with fewer k-points, on the structure relaxed from parallel spins. The order that ends lowest has all of Cr3–Cr3 at 2.92 Å and none at 2.94 Å opposed. With the two compared states relaxed and with the full k-points, this state lies 19.0 meV per magnetic atom below parallel spins. The list leaves out further states, from +1.1 up. The atoms that count as magnetic here are 1/3 of the Cr."]}}